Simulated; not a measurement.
{"subject": "BP with Te on 1.56% of the P sites (6.7×10²⁰ cm⁻³)", "series": ["Dopants on 1.56% of the P sites of BP (6.7×10²⁰ cm⁻³)", "Te on P in BP"], "host": {"name": "BP", "space_group": "F-43m", "conventional_vectors_ang": {"a": [4.536, 0.0, 0.0], "b": [0.0, 4.536, 0.0], "c": [0.0, 0.0, 4.536]}, "about": "Its lattice was relaxed beforehand in our DFT code, with r²SCAN.", "conduction_edge_at": "0.82 of the way from Γ to X", "valence_edge_at": "Γ"}, "cell": {"about": "One neutral dopant in a periodic cell with the undoped lattice, so the dopants form an ordered array, all of them substitutional, with no pairs, clusters or compensating defects. It doesn't show whether so much can be dissolved, or how much of it would be active in a real sample. In particular, one neutral dopant can't form a negative DX centre by taking another's electron.", "formula": "B64P63Te", "nearest_dopants_apart_ang": 12.8, "vectors_ang": [[0.0, 9.072, 9.072], [9.072, 0.0, 9.072], [9.072, 9.072, 0.0]]}, "structure": {"method": "r²SCAN in VASP 6.6.1 (our patched build), on a k-mesh of 3×3×3, through Γ, with our own optimiser. PBEsol first relaxed 6 starts with no symmetry in a cell of 64 atoms: the dopant on its site, with its neighbours moved out or in, with a bond broken in either of two ways, and shaken. r²SCAN then relaxed the lowest few there, each with the symmetry that it nearly had, and the best once more with no symmetry and a bond stretched. The lowest, and up to three others that might be lower at this concentration, were then relaxed in this cell. A form with less symmetry is taken only if it's lower by about 0.03 eV. In r²SCAN, a dopant whose valence differs from the replaced atom's began with a moment, and unless one is given lost it, or was lower without it. A hybrid's own relaxation, which wasn't run, might trap a carrier that this leaves free.", "site": "P site, beside 4 B", "point_group": "-43m", "keeps_the_site's_symmetry": true, "dopant's_move_ang": 0.0, "bonds_ang": ["B 2.173", "B 2.173", "B 2.173", "B 2.173"], "the_replaced_atom's_bonds_ang": ["B 1.964", "B 1.964", "B 1.964", "B 1.964"], "atoms_near_the_dopant_ang": ["Te 0.000 0.000 0.000", "B 1.255 1.255 -1.255", "B -1.255 -1.255 -1.255", "B 1.255 -1.255 1.255", "B -1.255 1.255 1.255", "P 2.302 2.302 -0.001", "P -2.302 -2.302 -0.001", "P 2.302 -0.001 2.302", "P 0.001 -2.302 2.302", "P -2.302 -0.001 -2.302", "P 0.001 2.302 -2.302", "P -0.001 2.302 2.302", "P -2.302 0.001 2.302", "P -2.302 2.302 0.001", "P -0.001 -2.302 -2.302", "P 2.302 0.001 -2.302", "P 2.302 -2.302 0.001", "B 1.131 -1.131 -3.408", "B 3.408 -1.131 -1.131", "B 1.131 -3.408 -1.131", "B 3.408 1.131 1.131", "B -1.131 -3.408 1.131", "B -1.131 1.131 -3.408", "B 1.131 3.408 1.131", "B -3.408 -1.131 1.131", "B -1.131 -1.131 3.408", "B 1.131 1.131 3.408", "B -1.131 3.408 -1.131", "B -3.408 1.131 -1.131"]}, "lattice_strain": {"method": "r²SCAN in VASP 6.6.1 (our patched build): the doped cell's stress, less the undoped cell's and corrected for the plane waves' cutoff and the forces left on its atoms, over the host's stiffness. This is the strain that would free the cell, to first order, averaged over the dopant's orientations. It includes the free carriers' own effect. The bands below are at the undoped lattice, and the gap's further change is the undoped host's under this strain, in r²SCAN.", "known_error": "Against measured lattices, for 17 dopants in Si, Ge, diamond, GaAs, GaSb and two oxides, the median error in the strain over the dopants' density was 0.25 Å³, or 9%, with every sign right, which passed our check. In those oxides, Nb's in SrTiO₃ was 1% too large, and Sn's in In₂O₃ 37% too small. It has no layered host.", "mean_linear_strain_percent": 0.239, "linear_strain_over_the_dopants'_density_ang3": 3.57, "gap's_further_change_eV": 0.01}, "bands": {"method": "Each method is a self-consistent run in VASP 6.6.1 (our patched build) on the structure above, with a Gaussian smearing of 0.08 eV and no spin–orbit coupling. Our own script unfolds its orbitals by projecting them on the host's Bloch states. A doped cell's band edge is where most of the weight of the host's edge state has gone, so the dopant's own states may lie in the gap beyond it. Where the dopant splits degenerate states, an edge or valley is the mean of those that fold onto one k-point of the cell. Changes are from the same cell with no dopant, and an edge's own shift is against the mean potential at the cores of the host's atoms beyond the dopant's neighbours. A share on an atom is that of the weight within all the atoms' spheres. Carriers count as free where over half of their orbital (or 35%, if that gives a whole number of them) lies on the host's few states nearest the edge, or nearly all on its nearest dozen, and the edge itself holds some. Two filled orbitals that share one such state evenly count as one. The plane waves reach 330 eV, with the PAW files B_GW, P_GW and Te_GW. The undoped host's Fermi surface for that many carriers comes from fine k-meshes of its primitive cell, in the same method, at 0 K, and gives the rigid bands' values. The unfolded band's shift and slope at 2 pairs of k-points then give the values with the dopant, and those with the same carriers in a uniform background in its place. Those points lie away from the array's Bragg planes, on HSE06's surface for the nearest of 0.5, 1, 2 or 3 carriers in the cell. An ordered array also slows an orbital just by mixing in the host's states that it folds nearby, as a random alloy wouldn't. So the slope is divided by that which the same mixture of up to 14 of the nearest would have in the rigid bands. The Fermi level and the edges keep the array's repulsion between those states, except among nearly level ones, whose mean is taken. The optical mass is ne²/ε₀ωp², with ωp unscreened, so a measured plasma edge lies lower by about √ε∞. It has no enhancement by phonons. None of these functionals has the carriers' dynamical screening, which narrows a real doped crystal's gap, and only the hybrid has part of their exchange. The array folds host states near the conduction edge onto each other, and the dopant's self-consistent potential mixes them. The scattering potential is the root-mean-square matrix element between those that first become nearly level, about 0.04 eV from the edge and 0.69 Å⁻¹ apart, times the cell's volume. Where a second band is nearly level at the same wavevector, the mean includes the element with it too, which may be zero by symmetry. In the Born approximation the rate of scattering between them goes as its square. It isn't a mobility, and says nothing of scattering between other states. It's left out where the dopant mixes them strongly with further levels.", "known_error": "The masses missed our check against measured plasma energies: for 10 pairs of host and dopant, HSE06's median error was 32%, and the meta-GGAs' 19 to 34%. In HSE06, Mo in In₂O₃ got no mass, and counts as a miss. P in Ge was within 1%, Sn in In₂O₃ about 10% too light, C in GaAs 45% too heavy, and Nb in SrTiO₃ 65% too light. Two labs' masses for Al in ZnO themselves differ by a factor of 1.8. The rise of the absorption edge, or of the Fermi level over the valence edge, missed our check: for 10 donors in oxides and GaN, HSE06's was always above the measured one, by a median of 0.24 eV, or 82%, and the meta-GGAs' by 0.23 to 0.29 eV. It had the right order in 39 of the 41 pairs of one lab's samples that differ by over 0.05 eV. The gap's narrowing by carriers missed our check: for Si in β-Ga₂O₃ and Zn in GaAs, HSE06 gave only about 12% of that inferred from measurements, and the meta-GGAs about 5%. In our tests on F in ZnO and Al in Si, a cutoff of 620 eV with finer grids moved the meta-GGAs' change of gap, Fermi level and mass by at most 1%. For Al in 54 atoms of Si, a finer k-mesh moved HSE06's by 3%, 1% and under 1%. The array's shape matters. For 147 dopants in two shapes of cell, scaled to one concentration, r²SCAN's change of gap differed by a median of 0.012 eV (28% of it), and for one in ten by over 0.04 eV, or more than its own size. Between two shapes of cell, for 120 donors and acceptors in r²SCAN, the dopant's effect on the Fermi level differed by a median of 0.006 eV (2% of its depth), and for one in ten by over 0.04 eV (9%). Its effect on the mass differed by under 4% of the mass for nine in ten.", "HSE06, a screened hybrid": {"k_mesh": "2×2×2, through Γ", "spin": "It was run without spin.", "outcome": "Each dopant gives 1 free electron to the host's conduction band, or 6.7×10²⁰ cm⁻³.", "undoped_gap_eV": 1.963, "gap_change_eV": -0.054, "conduction_edge": {"shift_eV": -0.078, "weight_kept_percent": 97, "on_the_dopant_percent": 3.5}, "valence_edge": {"shift_eV": -0.024, "weight_kept_percent": 99, "on_the_dopant_percent": 1.1}, "free_electrons": {"with_the_dopant": {"fermi_level_above_the_conduction_edge_eV": 0.2, "fermi_level_above_the_valence_edge_eV": 2.109, "optical_mass_in_electron_masses": 0.367, "unscreened_plasma_energy_eV": 1.59}, "undoped_in_a_uniform_background": {"gap_change_eV": -0.021, "fermi_level_above_the_conduction_edge_eV": 0.201, "optical_mass_in_electron_masses": 0.366, "unscreened_plasma_energy_eV": 1.59}, "undoped_with_rigid_bands": {"fermi_level_above_the_conduction_edge_eV": 0.2, "optical_mass_in_electron_masses": 0.368, "unscreened_plasma_energy_eV": 1.58, "states_at_the_fermi_level_per_eV_cm3": 5.2e+21}}, "band_at_the_fermi_surface": {"slope_over_the_undoped_band's": 1.0, "at_each_pair_of_k_points": [1.0, 1.0], "with_only_the_seven_nearest_put_down_to_the_array": 1.0, "with_the_array's_own_slowing": 1.0, "weight_kept_percent": 98, "on_the_dopant_percent": 3.5, "mostly_in_its_shell": "d", "on_the_replaced_atom_when_undoped_percent": 1.0}, "scattering_potential_for_electrons_eV_ang3": 27.0}, "r²SCAN, a meta-GGA": {"k_mesh": "6×6×6, through Γ", "spin": "It was run without spin.", "outcome": "Each dopant gives 1 free electron to the host's conduction band, or 6.7×10²⁰ cm⁻³.", "undoped_gap_eV": 1.411, "gap_change_eV": -0.034, "conduction_edge": {"shift_eV": -0.059, "weight_kept_percent": 98, "on_the_dopant_percent": 3.3}, "valence_edge": {"shift_eV": -0.025, "weight_kept_percent": 99, "on_the_dopant_percent": 1.0}, "free_electrons": {"with_the_dopant": {"fermi_level_above_the_conduction_edge_eV": 0.192, "fermi_level_above_the_valence_edge_eV": 1.57, "optical_mass_in_electron_masses": 0.375, "unscreened_plasma_energy_eV": 1.57}, "undoped_in_a_uniform_background": {"gap_change_eV": -0.005, "fermi_level_above_the_conduction_edge_eV": 0.193, "optical_mass_in_electron_masses": 0.374, "unscreened_plasma_energy_eV": 1.57}, "undoped_with_rigid_bands": {"fermi_level_above_the_conduction_edge_eV": 0.193, "optical_mass_in_electron_masses": 0.374, "unscreened_plasma_energy_eV": 1.57, "states_at_the_fermi_level_per_eV_cm3": 5.2e+21}, "rigid_bands'_change_with_spin_orbit_coupling": {"fermi_level's_depth_eV": 0.0, "optical_mass_percent": 0}}, "band_at_the_fermi_surface": {"slope_over_the_undoped_band's": 1.0, "at_each_pair_of_k_points": [1.0, 1.0], "with_only_the_seven_nearest_put_down_to_the_array": 1.0, "with_the_array's_own_slowing": 0.99, "weight_kept_percent": 98, "on_the_dopant_percent": 3.3, "mostly_in_its_shell": "d", "on_the_replaced_atom_when_undoped_percent": 1.0}, "scattering_potential_for_electrons_eV_ang3": 19.0}, "TASK, a meta-GGA made for band gaps": {"k_mesh": "6×6×6, through Γ", "spin": "It was run without spin.", "outcome": "Each dopant gives 1 free electron to the host's conduction band, or 6.7×10²⁰ cm⁻³.", "undoped_gap_eV": 1.479, "gap_change_eV": -0.036, "conduction_edge": {"shift_eV": -0.061, "weight_kept_percent": 99, "on_the_dopant_percent": 2.9}, "valence_edge": {"shift_eV": -0.025, "weight_kept_percent": 99, "on_the_dopant_percent": 1.1}, "free_electrons": {"with_the_dopant": {"fermi_level_above_the_conduction_edge_eV": 0.198, "fermi_level_above_the_valence_edge_eV": 1.64, "optical_mass_in_electron_masses": 0.351, "unscreened_plasma_energy_eV": 1.62}, "undoped_in_a_uniform_background": {"gap_change_eV": -0.01, "fermi_level_above_the_conduction_edge_eV": 0.199, "optical_mass_in_electron_masses": 0.35, "unscreened_plasma_energy_eV": 1.62}, "undoped_with_rigid_bands": {"fermi_level_above_the_conduction_edge_eV": 0.199, "optical_mass_in_electron_masses": 0.35, "unscreened_plasma_energy_eV": 1.62, "states_at_the_fermi_level_per_eV_cm3": 4.9e+21}}, "band_at_the_fermi_surface": {"slope_over_the_undoped_band's": 1.0, "at_each_pair_of_k_points": [0.99, 1.0], "with_only_the_seven_nearest_put_down_to_the_array": 1.0, "with_the_array's_own_slowing": 0.99, "weight_kept_percent": 99, "on_the_dopant_percent": 3.0, "mostly_in_its_shell": "d", "on_the_replaced_atom_when_undoped_percent": 1.0}, "scattering_potential_for_electrons_eV_ang3": 13.0}, "LAK, a meta-GGA made for gaps and bonding": {"k_mesh": "6×6×6, through Γ", "spin": "It was run without spin.", "outcome": "Each dopant gives 1 free electron to the host's conduction band, or 6.7×10²⁰ cm⁻³.", "undoped_gap_eV": 1.768, "gap_change_eV": -0.041, "conduction_edge": {"shift_eV": -0.064, "weight_kept_percent": 97, "on_the_dopant_percent": 3.7}, "valence_edge": {"shift_eV": -0.023, "weight_kept_percent": 99, "on_the_dopant_percent": 1.1}, "free_electrons": {"with_the_dopant": {"fermi_level_above_the_conduction_edge_eV": 0.187, "fermi_level_above_the_valence_edge_eV": 1.913, "optical_mass_in_electron_masses": 0.377, "unscreened_plasma_energy_eV": 1.56}, "undoped_in_a_uniform_background": {"gap_change_eV": -0.005, "fermi_level_above_the_conduction_edge_eV": 0.188, "optical_mass_in_electron_masses": 0.375, "unscreened_plasma_energy_eV": 1.57}, "undoped_with_rigid_bands": {"fermi_level_above_the_conduction_edge_eV": 0.188, "optical_mass_in_electron_masses": 0.376, "unscreened_plasma_energy_eV": 1.57, "states_at_the_fermi_level_per_eV_cm3": 5.4e+21}}, "band_at_the_fermi_surface": {"slope_over_the_undoped_band's": 1.0, "at_each_pair_of_k_points": [0.99, 1.0], "with_only_the_seven_nearest_put_down_to_the_array": 1.0, "with_the_array's_own_slowing": 0.99, "weight_kept_percent": 98, "on_the_dopant_percent": 3.7, "mostly_in_its_shell": "d", "on_the_replaced_atom_when_undoped_percent": 1.0}, "scattering_potential_for_electrons_eV_ang3": 23.0}, "agreement": "The methods agree on the number of free carriers. At the undoped lattice the gap narrows in HSE06, r²SCAN, TASK and LAK. Against the rigid bands', the optical mass changes by no more than 8% in HSE06, r²SCAN, TASK and LAK."}, "run_times": ["PBEsol relaxation of a doped cell in VASP, 6 runs (64 atoms): 102 to 225 s each on 8 vCPUs (AMD EPYC, Intel Xeon).", "r²SCAN relaxation of a doped cell in VASP, 2 runs (64 to 128 atoms): 183 to 1,241 s each on 16 vCPUs (AMD EPYC, Intel Xeon).", "r²SCAN relaxation of a doped cell in VASP (64 atoms): 454 s on 32 vCPUs (Intel Xeon).", "r²SCAN bands of the doped cell in VASP (128 atoms): 1,029 s on 32 vCPUs (AMD EPYC).", "r²SCAN stress of the doped cell in VASP (128 atoms): 1,143 s on 32 vCPUs (AMD EPYC).", "r²SCAN stress of the undoped cell in VASP (128 atoms): 1,721 s on 32 vCPUs (AMD EPYC).", "r²SCAN bands of the undoped cell in VASP (128 atoms): 1,613 s on 32 vCPUs (AMD EPYC).", "r²SCAN bands of the undoped cell with carriers in a uniform background in VASP (128 atoms): 2,878 s on 32 vCPUs (Intel Xeon).", "TASK bands of the doped cell in VASP (128 atoms): 1,434 s on 32 vCPUs (AMD EPYC).", "TASK bands of the undoped cell in VASP (128 atoms): 933 s on 32 vCPUs (Intel Xeon).", "TASK bands of the undoped cell with carriers in a uniform background in VASP (128 atoms): 827 s on 32 vCPUs (Intel Xeon).", "LAK bands of the doped cell in VASP (128 atoms): 1,127 s on 32 vCPUs (AMD EPYC).", "LAK bands of the undoped cell in VASP (128 atoms): 887 s on 32 vCPUs (Intel Xeon).", "LAK bands of the undoped cell with carriers in a uniform background in VASP (128 atoms): 660 s on 32 vCPUs (AMD EPYC).", "HSE06 bands of the doped cell in VASP (128 atoms): 6,110 s on 32 vCPUs (AMD EPYC).", "HSE06 bands of the undoped cell in VASP (128 atoms): 8,544 s on 32 vCPUs (AMD EPYC).", "HSE06 bands of the undoped cell with carriers in a uniform background in VASP (128 atoms): 6,929 s on 32 vCPUs (Intel Xeon)."]}